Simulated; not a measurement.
{"formula": "NdVO4", "space_group": "I4_1/amd", "property": "the electronic and static permittivities, Born charges and optical vibrations at Γ", "method": {"name": "the dielectric response, starting from the crystal as relaxed in r²SCAN+rVV10", "program": "our DFT code", "run_in": "r²SCAN+rVV10", "as_run": ["Our DFT code calculated the response to a field by perturbation theory in r²SCAN, and the vibrations at Γ from displacements in r²SCAN+rVV10, for the relaxed crystal."], "by_quantity": ["birefringence: r²SCAN, of the electrons alone, at long wavelengths; in size", "electronic permittivity: r²SCAN", "refractive index: r²SCAN, of the electrons alone, at long wavelengths"], "in_general": "Perturbation theory gives the electronic permittivity and, except in most magnets, the Born charges. Where it can't take the ground state's functional, another stands in. Harmonic vibrations give the ions' part. Against measurements, r²SCAN's electronic permittivity was typically 5% off (HSE06's 2%), at worst 31% high or 66% low, and the top frequency 3%. Across 120 crystals, r²SCAN's static permittivity was typically 4% off below 20, and 21% above. Our DFT code gives the electrons' response and force constants. A repeat uses VASP. Our own scripts take slopes where runs give only forces or Berry phases, impose symmetry and sum rules, find the modes, and apply Gonze and Lee's formulas.", "caveats": ["Our PAW files hold the 4f electrons of Nd in the core, as those of a trivalent ion, so its 4f moments and levels are left out unless a method treats that shell by name."]}, "notes": ["Our DFT code calculated the response to a field by perturbation theory in r²SCAN, and the vibrations at Γ from displacements in r²SCAN+rVV10, for the relaxed crystal."], "structure": {"origin_choice": 2, "cell": {"a": 7.332, "c": 6.428}, "sites": [["Nd", "4a", 0, 0.75, 0.125], ["V", "4b", 0, 0.25, 0.375], ["O", "16h", 0, 0.0701, 0.2061]], "relaxed_in": "r²SCAN+rVV10", "starting_structure": "a measured one from the Crystallography Open Database"}, "values": {"electronic_permittivity": "3.93 (in r²SCAN)", "static_permittivity": 10.3, "refractive_index": "1.983 (in r²SCAN)", "birefringence": "0.198 (in r²SCAN)", "lowest_optical_vibration_at_Γ_in_cm⁻¹": 72, "highest_vibration_at_Γ_without_the_longitudinal_shift_in_cm⁻¹": 905, "highest_vibration_at_Γ_with_the_longitudinal_shift_in_cm⁻¹": 961}, "notes_on_the_results": {"notes": ["Electronic permittivity ε∞, with the ions held: 3.67 in the plane of a and b and 4.46 along c, with a mean of 3.93. Well below the gap and above the vibrations, the mean gives a refractive index of 1.983, and the birefringence is 0.198, with the higher index for a field along c.", "Born charges in e, as means over directions: Nd +4.49 (principal values +4.22, +4.22 and +5.03), V +3.82 (principal values +3.33, +3.33 and +4.78), O −2.08 (principal values −3.94, −1.52 and −0.77).", "Static permittivity, with the ions free and the cell held: 9.00 in the plane of a and b and 13.0 along c, with a mean of 10.3. Of the 6.40 that the ions add to the mean, 2.29 comes from the vibration at 231 cm⁻¹ (kinetic energy 45% O, 42% Nd and 12% V), 2.19 from that at 172 cm⁻¹ (40% O, 35% Nd and 25% V) and 0.88 from that at 793 cm⁻¹ (67% O and 33% V). The polar vibrations' mean frequency, weighted by what each adds and taken over inverse squares, is 226 cm⁻¹.", "Optical vibrations at Γ, without the longitudinal shift, run from 72 to 905 cm⁻¹, and number 33. The lowest one's kinetic energy is 100% O, and the highest one's 100% O. With the field that a long polar wave brings, the highest frequency in any direction is 961 cm⁻¹, and that vibration's kinetic energy is 66% O and 33% V."]}, "run_times": {"this_calculation": ["Our DFT code, r²SCAN+rVV10 finite-difference Γ-point phonons with their ground state (12 atoms, 4×4×4 k-mesh): 1.8 min on 16 vCPUs (AMD EPYC).", "Our DFT code, r²SCAN DFPT permittivity and Born charges with their ground state (12 atoms, 4×4×4 k-mesh): 19 s on 16 vCPUs (AMD EPYC).", "Together these used 34 vCPU-minutes."]}}